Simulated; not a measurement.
{"formula": "Y2ZrGa2", "space_group": "P4/mbm", "property": "magnetic ground state among collinear orders", "method": {"name": "r²SCAN", "program": "dft", "known_error": "On metals with no moment on V to Ni or in an f shell in our tests, it told rightly whether a magnet has a net moment or is an antiferromagnet in 4 of 7, gave moments to 7 of 18 that have no magnetic order, and made weak magnets' moments several times too large. Its competing phases and elements may have used any of our builds. Put on one zero, their energies agreed within 0.13 meV per atom in nine of ten, but about one magnetic run in fifty ended in another state."}, "notes": ["The moments are spins alone, and a site's is that within a sphere whose radius is about 0.4 of its atom's shortest bond."], "caution": "Some of these results are doubtful; see the notes after them.", "values": {"magnetic_order": "antiferromagnetic", "kind_of_order_is_decided_in_this_method": true, "net_moment_μB_per_formula_unit": 0.0, "site_moments_μB": {"Zr": [0.43, -0.43]}, "list_of_orders": [{"order": "the ground state's order (spins opposed in all of the Zr–Zr pairs at 4.31 Å and none at 5.24 Å)", "energy_meV_per_magnetic_atom": -17.4}, {"order": "spins opposed in none of the Zr–Zr pairs at 4.31 Å and half at 5.24 Å (0.2 μB on Zr)", "energy_meV_per_magnetic_atom": -2.2}, {"order": "no moments", "energy_meV_per_magnetic_atom": 0}]}, "structure": {"cell": {"a": 7.405, "c": 4.309}, "sites": [["Y", "4g", 0.1761, 0.6761, 0], ["Zr", "2b", 0, 0, 0.5], ["Ga", "4h", 0.3756, 0.8756, 0.5]], "relaxed_in": "r²SCAN", "starting_structure": "a calculated one from the Alexandria database"}, "ground_state": {"method": "r²SCAN", "program": "dft", "energy_above_hull_meV_per_atom": 90}, "notes_on_the_results": {"notes": ["By their coarse meshes of k-points, the list's energies can be several meV off.", "Spins are opposed in all of the Zr–Zr pairs at 4.31 Å and in none at 5.24 Å. The spins form alternating (001) layers, 4.3 Å apart. DFT often gives a metal weak moments that the real one lacks, so this one's may not be real.", "This is the lowest state found from nine collinear starts. The list's distances and energies, per Zr, are from rougher runs with fewer k-points, on the structure relaxed from parallel spins. With the full k-points, and relaxed only where that promised a gain, this state lies 18.4 meV per Zr below the state without moments. Relaxing this order promised next to no gain, so its structure is the one to which the parallel start relaxed."]}}